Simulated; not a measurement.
{"formula": "CuInS2", "space_group": "P-4m2", "property": "quasiparticle band gap", "method": {"name": "G₀W₀ from r²SCAN with the DFT code's correction for the incomplete basis, without phonons or spin–orbit coupling, but for the values that name the coupling", "program": "The DFT code, with the basis correction from", "known_error": "In our tests on 40 compounds of Cu, G₀W₀ from r²SCAN with the basis correction and the self-energy's diagonal alone missed 26 measured band gaps by 0.3 eV on average (by 14% in the median) and by 0.8 at worst, and was too wide in 6 and too narrow in 20. It lay from 0.19 eV below to 0.78 eV above the 14 measured optical gaps, which excitons can lower, and differed from them by 7% in the median. Spin–orbit coupling was included in those tests."}, "notes": ["For the gap with spin–orbit coupling, each band edge is moved as the coupling moves it in r²SCAN."], "values": {"band_gap_eV": 0.94, "gap_type": "direct", "valence_top_at": "Γ", "conduction_bottom_at": "Γ", "least_direct_gap_eV": 0.94, "numerical_error_eV": 0.26, "quasiparticle_weight_at_valence_top": 0.65, "quasiparticle_weight_at_conduction_bottom": 0.71, "gap_between_the_same_states_in_r²SCAN_eV": 0.34, "gap_between_the_same_states_with_bare_exchange_eV": 8.7, "band_gap_with_spin_orbit_eV": 0.91, "least_direct_gap_with_spin_orbit_eV": 0.91}, "measured": ["Measured on CuInS2 (chalcopyrite): band gap 1.5 eV (direct, rounded value).", "Measured on CuInS2 (chalcopyrite, I-42d): band gap 1.53 eV (single crystal, 300 K, spectroscopic ellipsometry).", "Measured on CuInS2 (chalcopyrite, I-42d): band gap 1.55 eV (direct).", "Measured on CuInS2 (I-42d): band gap 1.53 eV (bulk).", "Measured on CuInS2 (chalcopyrite, I-42d): band gap 1.55 eV (single crystal, 4.2 K, photoluminescence).", "Measured on CuInS2 (chalcopyrite, I-42d): band gap 1.6 eV (single crystal, optical absorption)."], "structure": {"cell": {"a": 3.932, "c": 5.489}, "sites": [["Cu", "1a", 0, 0, 0], ["In", "1c", 0.5, 0.5, 0.5], ["S", "2g", 0, 0.5, 0.222]], "relaxed_in": "r²SCAN", "starting_structure": "a calculated one from the Open Quantum Materials Database"}, "ground_state": {"method": "r²SCAN", "program": "dft", "energy_above_hull_meV_per_atom": 0, "band_gap_eV": 0.32, "magnetic_order": "none"}, "notes_on_the_results": {"notes": ["On 108 k-points, with the screening and the empty bands cut off at 100 eV, G₀W₀'s gap is an unconverged 0.47 eV between the final edge states. Extrapolating the mesh, from 64 and 108 points, changes that by +0.09 eV. The DFT code's own correction for the incomplete basis, taken from two further runs on that finer mesh, one without it and one with it and with the program's own choice of bands and screening cutoff, changes it by +0.38 eV. The numerical error is about ±0.26 eV, mostly from the basis. The basis's share of that error isn't measured for this crystal, but is taken as 40% of the correction, and at least 0.25 eV.", "The compact d levels of Cu converge very slowly with the basis in GW, so where they form a band edge, the gap rests on the DFT code's correction for that basis, and may be off by a few tenths of an eV.", "As is usual, this G₀W₀ takes only the self-energy's diagonal, and linearises the quasiparticle equation. The weights Z are from the runs without the basis correction.", "The DFT code gives the quasiparticle levels and their correction for the basis, and our own scripts extrapolate them in k-points and interpolate them onto a denser mesh of k-points."]}, "run_times": {"this_property": ["G₀W₀@r²SCAN quasiparticle energies with their ground state, 2 runs (4 atoms, 215 bands, 100 eV screening cutoff): 44 s (64 k-points) and 3.0 min (108 k-points) on 4 vCPUs (AMD EPYC).", "r²SCAN single point with band energies, 2 runs (4 atoms, 256 k-points): 4 s (bands at 23 k-points) and 10 s (bands at 1 k-point) on 4 vCPUs.", "G₀W₀@r²SCAN quasiparticle energies without the basis correction, with their ground state (4 atoms, 108 k-points, 215 bands, 100 eV screening cutoff): 23 s on 4 vCPUs (Intel Xeon).", "G₀W₀@r²SCAN quasiparticle energies with the basis correction, with their ground state (4 atoms, 108 k-points, 140 bands, 100 eV screening cutoff): 22 s on 4 vCPUs (Intel Xeon).", "r²SCAN+SOC single point with band energies (4 atoms, 245 k-points, with a search for the band edges): 9 s on 16 vCPUs (AMD EPYC).", "Together these used 21 vCPU-minutes."]}}